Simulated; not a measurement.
{"formula": "Cs5HBr4", "space_group": "I4/mmm", "property": "refractive index and optical absorption", "method": {"name": "r²SCAN+rVV10 by independent particles, moved to HSE06's gap, without excitons, local fields, phonons or spin–orbit coupling", "program": "dft", "known_error": "In our tests on 54 crystals with direct gaps over 1.2 eV, it missed the refractive index measured below the gap by 3% on average, while Abbe numbers were about a quarter too high, and absorption near the edge was often only half the measured."}, "notes": ["The onsets share the error of HSE06's gap. In our tests on 150 semiconductors to which it gave 1 to 4 eV, HSE06 missed the measured gap by 0.3 eV on average, and was up to about 1 eV too narrow in ionic ones.", "Coordinates of k are in the reciprocal axes of the conventional cell.", "The remaining notes are on the crystal's structure and ground state.", "The gap in r²SCAN+rVV10 is typically 20 to 30% too narrow, by our tests."], "structure": {"cell": {"a": 5.053, "c": 35.345}, "sites": [["Cs", "2a", 0, 0, 0], ["Cs", "4e", 0, 0, 0.2003], ["Cs", "4e", 0, 0, 0.4065], ["H", "2b", 0, 0, 0.5], ["Br", "4e", 0, 0, 0.0992], ["Br", "4e", 0, 0, 0.303]], "relaxed_in": "r²SCAN+rVV10", "starting_structure": "a calculated one from the Alexandria database"}, "values": {"refractive_index_at_long_wavelengths": 1.63, "electronic_permittivity": 2.64, "refractive_index_at_589_nm": 1.66, "refractive_index_at_589_nm_by_polarisation": {"across c": 1.66, "along c": 1.65}, "birefringence_at_long_wavelengths": 0.003, "birefringence_at_589_nm": 0.006, "abbe_number": 28, "onset_of_direct_absorption_at_1_per_μm_eV": 3.97, "onset_above_band_gap_eV": 0.15, "onset_of_direct_absorption_at_10_per_μm_eV": 4.79, "direct_absorption_at_589_nm_per_μm": 0, "efficiency_of_an_ideal_solar_cell_0.5_μm_thick_by_direct_absorption_percent": 0.0}, "ground_state": {"method": "r²SCAN+rVV10", "program": "dft", "energy_above_hull_meV_per_atom": 57, "magnetic_order": "none"}, "notes_on_the_results": {"notes": ["Every transition is moved up by 0.65 eV, which makes the least direct gap 3.97 eV, as in HSE06. The band gap in HSE06 is 3.82 eV, and without phonons nothing is absorbed between the two.", "The transition across r²SCAN+rVV10's least direct gap, at the zone-boundary point k = (0.5, 0, 0.5), is allowed: its Kane energy 2|p|²/m is 1.29 eV, as a mean over polarisations (1.9 across c and 0.00 along c).", "Some polarisation reaches 1 per μm at 3.97 eV, and at 4.42 eV all of them do, a spread of 0.46 eV. By axis, it is first reached at 3.97 eV across c and 4.42 eV along c.", "Up to 11 eV, the mean ε₂, smoothed by 0.1 eV, has peaks of 0.74 at 4.9 eV, 2.7 at 7.9 eV and 3.4 at 9.2 eV."]}, "run_times": {"this_property": ["HSE06 single point with band energies (10 atoms, 25 k-points, bands at 5 k-points): 12 s on 16 vCPUs (Intel Xeon).", "r²SCAN+rVV10 single point with independent-particle optics (10 atoms, 49 k-points, 112 bands, k·p interpolation between the k-points): 26 s on 4 vCPUs (AMD EPYC).", "r²SCAN+rVV10 single point with independent-particle optics (10 atoms, 49 k-points, 1 k-point for the optics, 29 empty bands): 36 s on 4 vCPUs (Intel Xeon).", "Together these used 7.3 vCPU-minutes."]}}